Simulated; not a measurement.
{"formula": "SiSe2", "space_group": "I4/mcm", "property": "point defect", "of": {"defect": "F on Se's site"}, "method": {"name": "HSE06 supercell at one k-point, with the atoms held where r²SCAN+rVV10 left them after a search in PBEsol, and corrected for its size", "program": "VASP 6.6.1, with our DFT code for the band gap and the permittivities, and pydefect 0.10.1 for the correction"}, "notes": ["Charges from +1 to −1 were calculated, in a supercell of 48 atoms whose images lie 11.8 Å apart. There, at one mean-value k-point, away from Γ, VASP relaxed ten defect structures with PBEsol, and then, with r²SCAN+rVV10, the best at each charge that the defect held. A relaxation stops, often at its first step in the second functional, once it is predicted to gain under 4 meV more in the first or 8 meV in the second, and that gain is counted. One that runs out of steps may have up to 50 meV left. The size correction (after Kumagai and Oba) uses a static permittivity of 4.2 to 9.0 by axis.", "Only the nearest neighbours are listed, so longer bonds may be left out.", "The remaining notes are on the crystal's structure and ground state.", "The gap in r²SCAN+rVV10 is typically 20 to 30% too narrow, by our tests."], "caution": "Some of these results are doubtful; see the notes after them.", "structure": {"cell": {"a": 7.822, "c": 5.91}, "sites": [["Si", "4b", 0, 0.5, 0.25], ["Se", "8h", 0.1573, 0.6573, 0]], "relaxed_in": "r²SCAN+rVV10", "starting_structure": "a calculated one from the Materials Project"}, "values": {"host_band_gap_eV": 2.5, "stable_charges": [1, 0, -1], "transition_levels": [{"charges": "+1/0", "above_valence_band_eV": 0.7, "below_conduction_band_eV": 1.8}, {"charges": "0/-1", "above_valence_band_eV": 1.8, "below_conduction_band_eV": 0.71}]}, "ground_state": {"method": "r²SCAN+rVV10", "program": "our DFT code", "energy_above_hull_meV_per_atom": 30, "magnetic_order": "none"}, "notes_on_the_results": {"notes": ["VASP then ran HSE06 on three of the defect's structures and on the perfect cell, with the atoms held. Those are the states that were stable in r²SCAN or might become so, and the hybrid hasn't tested any other charge. The valence-band top is the perfect cell's highest level, moved by r²SCAN's step from its k-point to the true top, and the gap of 2.5 eV is HSE06's by our DFT code.", "As the Fermi level rises through the gap, the defect's charge goes from +1 to 0, then −1. (+1/0) lies 0.70 eV above the valence-band top and 1.80 eV below the conduction-band bottom. (0/−1) lies 1.80 eV above the valence-band top and 0.71 eV below the conduction-band bottom.", "Counting from the valence-band top, the study from r²SCAN+rVV10's energies, in the same gap, has (+1/0) at 0.60 eV; (0/−1) at 1.75 eV.", "At a charge of +1, it has 2 Si at 1.86 to 1.89 Å, where Se had 2 Si at 2.28 Å, and lies 0.9 Å off the site. At a charge of 0, with one unpaired electron and 47% of the atoms' spin on one Si, it has 1 Si at 1.62 Å, where Se had 2 Si at 2.28 Å (of which 1 Si is now 2.86 Å away), and lies 0.9 Å off the site. At a charge of −1, it has 1 Si at 1.62 Å, where Se had 2 Si at 2.28 Å (of which 1 Si is now 2.95 Å away), and lies 1.3 Å off the site, and one Si atom has moved 0.8 Å off its site.", "HSE06 often makes so wide a gap too narrow, by a few tenths of an eV or, in the widest, by over 2 eV, so levels may lie further from one edge or both than is given, and one just inside the true gap may be missed.", "The remaining notes are on the crystal's structure and ground state.", "The crystal lies 30 meV per atom above another structure of this formula, one built by analogy with a form of SiS₂, in space group P2_1/c, whose strongest bonds, judged by their lengths, form layers."], "on_the_method": {"known_error": "Twenty donors' levels were 0.13 eV from measured ones on average, but the eight deeper than 0.1 eV were 0.3 off and the worst 1.2."}}, "run_times": {"this_property": ["Our DFT code, r²SCAN single point, 2 runs (6 atoms): 5 s (45 k-points) and 7 s (256 k-points) on 4 vCPUs (AMD EPYC).", "Our DFT code, r²SCAN single point with band energies, 3 runs (6 atoms, 45 k-points): from 5 s (bands at 25 k-points) to 10 s (bands at 60 k-points) on 4 vCPUs (AMD EPYC), summing to 22 s.", "Our DFT code, HSE06 single point with band energies (6 atoms, 45 k-points, bands at 3 k-points): 19 s on 16 vCPUs (Intel Xeon).", "Our DFT code, r²SCAN single point with band energies (6 atoms, 5×5×5 k-mesh, bands at 4 k-points): 5 s on 4 vCPUs (Intel Xeon).", "Our DFT code, r²SCAN DFPT Γ-point phonons, permittivity and Born charges with their ground state (6 atoms, 96 k-points, further k-points of its own for the field's response): 21 s on 16 vCPUs (Intel Xeon).", "pydefect, finite-size charge corrections, 11 runs: 2 to 3 s each on 4 vCPUs, summing to 24 s.", "Its runs, timed or not, include those on the perfect crystal, and the semilocal search for the defect's structures."]}}